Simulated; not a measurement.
{"formula": "Cs3NiF7", "space_group": "P4/mbm", "property": "orbital make-up of the electronic states", "method": {"name": "r²SCAN+U (U = 2.4 eV on Ni), with Löwdin's projections of the states", "program": "our DFT code", "known_error": "In our tests on eleven compounds of Cr to Ni, VASP's U, which acts on other orbitals than our DFT code's, gave the d states 1 to 9 points more of the valence edge, in one made the lowest empty state another band's, and moved the d states' centre up by up to 0.4 eV and the anion's p down by up to 0.6 in the five where those were compared, while another choice of orbitals often changes a share by 10 to 60% of itself."}, "notes": ["Our DFT code projects the states on free atoms' orbitals, made orthogonal by Löwdin's method, and our own script averages over energy, so counts and shares are approximate.", "A shell's centre is the mean energy of the middle 80% of its filled states, over all its element's atoms, and its marks are the means around their 10% and 90% points. Its count includes its share of the bonds, so a formally empty shell has one too.", "What a shell has below the lowest energy that is counted, as in the 2s bands of N, O and F, is left out, so its count can be short.", "Energies are from the valence-band top, and states are counted down to −12 eV, or −17 for Cs 5p. A shell may have gaps between its marks, so its centre is a mean and needn't be a level. Weight in a distant band can pull a mark far out, and the centre too.", "The U lowers the filled states of the shell that it acts on and raises the empty ones, so these figures depend on its size.", "The shares of the highest filled and the lowest empty state are means over any states that are degenerate with them. Those within 0.3 eV can differ, since a flatter band nearby can outweigh that state.", "The rest of the states lies in shells that aren't named, such as most elements' outer s, or in no orbital, as between the atoms. Most metals' empty p shells aren't projected on, so their neighbours' counts and shares take in part of that weight.", "The empty d shell of Cs isn't projected on, so the other atoms' shares take in part of that weight.", "These states are calculated without spin–orbit coupling, which would split Cs 5p.", "The remaining notes are on the crystal's structure and ground state.", "In a compound of low-spin Fe, Co or Ni without moments, the gap in r²SCAN+U can be too wide as well as too narrow."], "values": {"filled_shells": {"Cs 5p": {"electrons_per_atom": 6.0, "centre_eV": -5.49, "lower_mark_eV": -6.2, "upper_mark_eV": -4.4}, "Ni 3d": {"electrons_per_atom": 7.7, "centre_eV": -4.88, "lower_mark_eV": -6.2, "upper_mark_eV": -1.9}, "F 2p": {"electrons_per_atom": 5.6, "centre_eV": -2.72, "lower_mark_eV": -5.6, "upper_mark_eV": -0.6}}, "shares_within_0.3_eV_of_the_valence_band_top_percent": {"F 2p": 94, "the rest": 6}, "shares_within_0.3_eV_of_the_conduction_band_bottom_percent": {"Ni 3d": 53, "F 2p": 44, "the rest": 3}, "shares_of_the_highest_filled_state_percent": {"F 2p": 94, "the rest": 6}, "shares_of_the_lowest_empty_state_percent": {"Ni 3d": 54, "F 2p": 43, "the rest": 3}}, "structure": {"cell": {"a": 8.281, "c": 6.197}, "sites": [["Cs", "2a", 0, 0, 0], ["Cs", "4h", 0.1915, 0.6915, 0.5], ["Ni", "2d", 0, 0.5, 0], ["F", "2b", 0, 0, 0.5], ["F", "4g", 0.1519, 0.6519, 0], ["F", "8k", 0.3927, 0.8927, 0.2039]], "relaxed_in": "r²SCAN+U (U = 2.4 eV on Ni)", "starting_structure": "a measured one from the Crystallography Open Database"}, "ground_state": {"method": "r²SCAN+U", "program": "our DFT code", "energy_above_hull_meV_per_atom": 0, "magnetic_order": "none"}, "notes_on_the_results": {"notes": ["The highest energy at which Cs 5p holds most of the states is −4.73 eV, and the next band begins 0.50 eV above that."]}, "run_times": {"this_property": ["Our DFT code, r²SCAN+U single point with density of states (22 atoms, 36 k-points, 441-point k-mesh for the density of states): 22 s on 16 vCPUs (AMD EPYC)."]}}